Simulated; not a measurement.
{"formula": "RbScVCl6", "space_group": "P-31c", "property": "effective masses", "method": {"name": "r²SCAN+U+rVV10 without spin–orbit coupling or phonons, as the bare bands' conductivity masses, averaged over each edge's carriers at 300 K", "program": "The DFT code and BoltzTraP2 26.3.1"}, "notes": ["A carrier's mass is the harmonic mean over directions.", "The distance to the next band is the least at one k-point, among the states within 0.1 eV of the edge.", "A density-of-states mass is that of one band with both spins which would hold as many carriers.", "The moments are held in their order, which a real crystal may have lost at 300 K. Another order, even of nearly the same energy, can halve or double a heavy mass.", "Values are capped at 50 mₑ. A heavier mass is only rough, and the interpolation's noise can make it far too light.", "These masses can depend strongly on the U, and with the same U two codes differed by a quarter in one of our tests. Real carriers in such a crystal may hop as small polarons, which are left out.", "The remaining notes are on the crystal's structure and ground state.", "In our tests on five chlorides and bromides, the gap in r²SCAN with a U was up to 1.5 eV too narrow.", "r²SCAN+U+rVV10 can choose the wrong magnetic order, or give one to a crystal that really has none."], "caution": "Some of these results are doubtful; see the notes after them.", "values": {"electron_mass_mₑ": 28, "electron_masses_by_direction_mₑ": {"in the ab plane": 21, "along c": "over 50"}, "electron_density_of_states_mass_mₑ": 19, "effective_density_of_conduction_states_at_300_K_per_cm3": 2.1e+21, "conduction_bottom_at": "M", "distance_to_the_next_conduction_band_of_its_spin_eV": 0.0, "distance_to_the_conduction_bottom_of_the_other_spin_eV": 0.0, "hole_mass_mₑ": "over 50", "hole_masses_by_direction_mₑ": {"in the ab plane": 44, "along c": "over 50"}, "hole_density_of_states_mass_mₑ": 21, "effective_density_of_valence_states_at_300_K_per_cm3": 2.4e+21, "valence_top_at": "M", "distance_to_the_next_valence_band_of_its_spin_eV": 0.0, "distance_to_the_valence_top_of_the_other_spin_eV": 2.4}, "structure": {"cell": {"a": 6.41, "c": 14.643}, "sites": [["Rb", "2b", 0, 0, 0], ["Sc", "2c", "1/3", "2/3", 0.25], ["V", "2d", "2/3", "1/3", 0.25], ["Cl", "12i", -0.0002, 0.364, 0.6527]], "relaxed_in": "r²SCAN+U+rVV10 (U = 1 eV on V)", "starting_structure": "a calculated one from the Alexandria database"}, "ground_state": {"method": "r²SCAN+U+rVV10", "program": "dft", "energy_above_hull_meV_per_atom": 23, "magnetic_order": "ferromagnetic", "kind_of_order_is_decided_in_this_method": false}, "notes_on_the_results": {"notes": ["Electrons, whose edge lies at M: 20.8 mₑ in the ab plane and 91 along c, with a harmonic mean of 28.0. Their density-of-states mass, that of one band with both spins which would hold as many carriers as all their valleys do, is 19.3 mₑ. At the edge's own wavevector, the next band of its spin lies 0.04 eV higher. Among the states within 0.1 eV of the edge, that vertical distance falls to zero. The other spin's edge lies at about the same level.", "Holes, whose edge lies at M: 43.9 mₑ in the ab plane and 260 along c, with a harmonic mean of 61. Their density-of-states mass, that of one band with both spins which would hold as many carriers as all their valleys do, is 21.0 mₑ. At the edge's own wavevector, the next band of its spin lies 0.02 eV lower. Among the states within 0.1 eV of the edge, that vertical distance falls to zero. The other spin's edge lies about 2.40 eV lower.", "A check of the slopes at some points suggests that the interpolation makes the holes about 13% too heavy.", "The remaining notes are on the crystal's structure and ground state.", "The magnetic order is undecided, since the lowest states are too close to rank with confidence."], "on_the_method": {"known_error": "We have no test on magnets or on bands as narrow as its electrons' and holes', whose masses depend strongly on the functional and the U, and whose real carriers often hop as small polarons."}}, "run_times": {"this_property": ["r²SCAN+U+rVV10 single point with band energies, 4 runs (18 atoms, 108 k-points, spin-polarised): from 33 s (bands at 20 k-points) to 2.0 min (bands at 320 k-points) on 16 vCPUs (Intel Xeon), summing to 4.7 min.", "BoltzTraP2, band interpolation and Boltzmann transport (18 atoms, 18 bands, 52 irreducible k-points): 4 s on 4 vCPUs (AMD EPYC).", "Together these used 75 vCPU-minutes."]}}